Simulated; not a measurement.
{"formula": "MgPdF6", "space_group": "R-3", "property": "spin–orbit splittings at the band edges", "method": {"name": "r²SCAN with spin–orbit coupling", "program": "dft", "known_error": "In our tests on 11 semiconductors with no atom heavier than tellurium, r²SCAN's split-off energies were typically 5% under the measured ones (in Carrier and Wei, arXiv:cond-mat/0403409), while its gaps are usually too narrow, and its spin splittings have had only one test against measurement (Sakano et al., arXiv:1205.3005)."}, "notes": ["The bands, and so the gap, were made self-consistent with spin–orbit coupling, with no atom moved.", "The crystal has an inversion, which with time reversal keeps every level twofold, so no band's spins are split.", "Coordinates of k are in the reciprocal axes of the conventional cell.", "The remaining notes are on the crystal's structure and ground state.", "In our tests on compounds of Rh, Ir, Pd, Pt or Au with oxygen or a halogen, the gap in r²SCAN was typically 30 to 50% narrower than HSE06's, which may itself be too wide."], "structure": {"cell": {"a": 4.954, "c": 13.546}, "sites": [["Mg", "3a", 0, 0, 0], ["Pd", "3b", 0, 0, 0.5], ["F", "18f", 0.009, 0.3635, 0.2488]], "relaxed_in": "r²SCAN", "starting_structure": "a measured one from the Crystallography Open Database"}, "values": {"r²SCAN_gap_without_the_coupling_eV": 2.45, "r²SCAN_gap_with_the_coupling_eV": 2.45, "valence_top_at": "zone-boundary point k = (0, 0.5, 1)", "conduction_bottom_at": "zone-boundary point k = (0, 0.5, 1)", "valence_spin_splitting_meV": 0, "valence_spin_splitting_coefficient_α_eV_Å": 0, "conduction_spin_splitting_meV": 0, "conduction_spin_splitting_coefficient_α_eV_Å": 0}, "ground_state": {"method": "r²SCAN", "program": "dft", "energy_above_hull_meV_per_atom": 0, "magnetic_order": "none"}, "notes_on_the_results": {"notes": ["Without the coupling, neither edge is a threefold level that lies clear of the other bands, so no split-off energy is given."]}, "run_times": {"this_property": ["r²SCAN+SOC single point with band energies (8 atoms, 100 k-points, with a search for the band edges): 16 s on 16 vCPUs (AMD EPYC)."]}}